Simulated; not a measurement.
{"property": "adsorption energy", "adsorbate": "C4F8", "adsorbate_name": "octafluorocyclobutane", "adsorbate_formula": "C4F8", "surface": "bare Ir(111)", "series": ["Adsorption of the fluorocarbons on bare Ir(111), changing the carbon frame", "Adsorption of C4F8 on the close-packed faces of bare metals, changing the metal"], "definition": "The energy of the slab with one adsorbate, less those of the relaxed clean slab and the free adsorbate, so that a negative one means binding. It has no zero-point, thermal or spin–orbit term.", "method": "Plane-wave PAW DFT, with a dipole correction and Gaussian smearing of 0.2 eV, extrapolated to none. r²SCAN+rVV10 relaxed the slabs at a cutoff of 570 eV with a shifted 2×2 mesh, and their energies are single points with a shifted 3×3 mesh. rev-vdW-DF2 and vdW-DF2 each relaxed the lowest structure and its references again, with no search of its own (so a looser form may be lower in it) and with the slab scaled to its own lattice, at 510 eV (570 for vdW-DF2). The free adsorbate is in a box, at Γ with 0.01 eV of smearing, relaxed from a conformer that the learned potential OrbMol chose. The DFT code's cutoffs are the middle of a smooth edge, and its single points have its search for lower electronic states. The slab's runs have no spin.", "slab": "The slab was cut from the bulk crystal, with 4 atomic layers. The lowest 2 are held at the bulk's places. Its cell has 64 Ir, and one adsorbate on one side, which is 0.98 per nm².", "search": "The learned potential PET-MAD with D3 and another learned potential proposed poses from 240 starts and 48 further moves. DFT took a few steps in 10 trials, and went on to relax 4. The search was for the whole molecule, and didn't look for its reactions, whose products may lie much lower. Starts were put in contact, so a barrier may lie between the gas and a structure here.", "known_errors": "Against 16 measured energies of NH₃ and small organic molecules on Cu, Ag, Au and Pt, r²SCAN+rVV10 failed our check. It missed them by 0.22 eV on average (31% of their mean), always binding too strongly, and changes between like cases by 0.22 eV (42%). The other methods' errors in the energies were 11% in rev-vdW-DF2, 34% in vdW-DF2 and 55% in RPBE (4 cases). None of those adsorbates had F. Against the RPA on its own structures, on Cu, Ru, Mo and TiN, r²SCAN+rVV10 bound molecules more strongly by 0.42 eV on average (44%, in 38 cases), and atoms and radicals by 0.45 eV (12%, in 17). rev-vdW-DF2 did so by 21% and 13%. In 70 random cases, two searches that were at least as thorough as this one differed by over 0.05 eV in five (by up to 1.2 eV, or about 50%), and in a sixth only one of them found a minimum with the molecule whole. So a lower structure is missed in a few per cent or more. In 25 cases, 1.3 to 2 times the area moved the energy by 0.02 eV on average (1%), and 0.19 at most. On ten metallic faces two more held layers moved CO's and O's energies by 0.06 eV on average (2%), and by 0.13 at most. ", "adsorption_energy_eV": {"r²SCAN+rVV10": -0.46, "rev-vdW-DF2": -0.29, "vdW-DF2": -0.33}, "agreement": "The 3 functionals agree on the sign. They span 0.17 eV, or 37% of r²SCAN+rVV10's value.", "in_r²SCAN+rVV10": {"geometry": {"about": "A bond here is a distance within 0.4 Å of the sum of two covalent radii, or 0.3 Å with H.", "binding": "No atom of it is within bonding distance of the surface, and it has no ordinary hydrogen bond.", "pair_that_comes_nearest_to_a_bond_ang": {"adsorbate F to surface Ir": 3.14}, "height_of_its_lowest_F_over_the_outermost_Ir_ang": 3.11, "its_most_changed_bonds_free_and_adsorbed_ang": {"C–F": [[1.331, 1.341], [1.331, 1.34], [1.34, 1.332], [1.34, 1.332]]}, "largest_move_in_the_slab_but_for_H_ang": {"Ir": 0.0}, "shortest_distance_to_its_periodic_images_ang": 6.93}, "parts_of_the_energy_eV": {"straining_the_slab": 0.0, "straining_the_adsorbate": 0.01, "joining_the_two_in_those_shapes": -0.47}, "rVV10's_term_within_the_whole_eV": -0.39, "bader_charges_e": {"net_on_the_adsorbate's_atoms": -0.07}, "dipole_of_the_free_adsorbate_debye": 0.0, "work_function_clean_and_covered_eV": [5.63, 5.43], "d_band_centre_of_the_clean_site_from_the_fermi_level_eV": {"Ir": -2.32}, "other_relaxed_structures": [{"binding": "No atom of it is within bonding distance of the surface, and it has no ordinary hydrogen bond.", "energy_from_the_same_zero_eV": -0.43}], "structure": {"about": "In Å, from the slab's nearest atom, with z along the outward normal.", "cell_ang": [[10.844, 0.0, 0.0], [-5.422, 9.391, 0.0], [0.0, 0.0, 28.0]], "adsorbate": ["F 0.23 0.36 3.11", "C -0.12 -0.23 4.27", "F 0.31 0.50 5.29", "C 0.28 -1.75 4.33", "F 1.02 -2.19 3.31", "F 0.85 -2.09 5.49", "C -1.24 -2.15 4.27", "F -1.67 -2.88 5.30", "F -1.59 -2.74 3.11", "C -1.64 -0.63 4.33", "F -2.38 -0.20 3.30", "F -2.22 -0.29 5.48"], "nearest_atoms_of_the_slab": ["Ir 0.00 0.00 0.00", "Ir -1.35 -2.35 0.00", "Ir -2.71 0.00 0.00", "Ir 1.36 -2.35 0.00", "Ir -2.71 -4.70 0.00", "Ir 1.36 2.35 0.00", "Ir 2.71 0.00 0.00", "Ir -4.07 -2.35 0.00", "Ir 0.00 -4.70 0.00", "Ir -1.35 2.35 0.00"]}}, "as_the_other_functionals_relaxed_it": {"rev-vdW-DF2": {"lattice_longer_by_percent": 0.6, "distance_from_its_F_to_Ir_ang": 3.34}, "vdW-DF2": {"lattice_longer_by_percent": 4.0, "distance_from_its_F_to_Ir_ang": 3.39}}, "orbital_levels_from_the_vacuum_eV": {"about": "An empty level within 1.2 eV of the vacuum is left out.", "r²SCAN+rVV10": {"free_adsorbate": {"highest_filled": -8.22, "lowest_empty": -1.9}}}, "runs_below": "They are those on the slab with its adsorbate, and any that ran out of memory. The references' had like inputs, and are left out with their warnings. The first steps were stopped after six on purpose, which the DFT code can call a failure.", "run_times": ["relaxations with a learned potential, and not DFT (76 atoms): 21 s on one shared H100.", "search for poses with the learned potential PET-MAD-S 1.6.0 and D3 (76 atoms): 902 s on 16 vCPUs (AMD EPYC).", "r²SCAN+rVV10 first steps from several poses in the DFT code, 3 runs (76 atoms): 678 to 1,349 s each on 8 vCPUs (AMD EPYC, Intel Xeon).", "r²SCAN+rVV10 relaxation, 3 runs (76 atoms): 94 to 112 s each on 8 vCPUs (AMD EPYC, Intel Xeon).", "r²SCAN+rVV10 single point, 4 runs (76 atoms): 331 to 1,033 s each on 8 vCPUs (AMD EPYC, Intel Xeon).", "rev-vdW-DF2 relaxation (76 atoms): 358 s on 8 vCPUs (AMD EPYC).", "rev-vdW-DF2 single point (76 atoms): 120 s on 8 vCPUs (AMD EPYC).", "vdW-DF2 relaxation (76 atoms): 496 s on 8 vCPUs (AMD EPYC).", "vdW-DF2 single point (76 atoms): 212 s on 8 vCPUs (Intel Xeon)."]}